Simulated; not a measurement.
{"formula": "YbIn2S4", "space_group": "Cccm", "property": "elastic stiffness", "method": {"name": "r²SCAN, from the stresses under strains of about 2% with the atoms relaxed, at 0 K", "program": "dft", "known_error": "In our tests of r²SCAN on semiconductors and insulators without moments, the bulk modulus was typically 6% from the measured one (167 crystals), and the shear modulus 4%, mostly too high (57)."}, "notes": ["The constants are the independent ones, in Voigt's notation, with x along a and y in the plane of a and b.", "The first three moduli are a polycrystal's, as Hill's means of Reuss's and Voigt's bounds, and they give the sound speeds and the Debye temperature. The hydrostatic bulk modulus is a single crystal's, in the limit of zero pressure. The minimum conductivity is Cahill's estimate of what vibrations alone would carry in the same solid fully disordered, at high temperature, and isn't the crystal's.", "An elastically stable crystal can still have unstable vibrations.", "The values leave out spin–orbit coupling.", "The remaining notes are on the crystal's structure and ground state.", "r²SCAN binds trivalent Yb too weakly, by about 0.6 eV for each Yb atom beyond its usual error, and divalent YbCl₂ by 0.4, in our tests against measurement.", "r²SCAN puts ytterbium's filled 4f states too high, so the real gap may be much wider than r²SCAN's."], "values": {"bulk_modulus_GPa": 42.8, "shear_modulus_GPa": 19.9, "young_modulus_GPa": 51.6, "poisson_ratio": 0.3, "elastically_stable": true, "elastic_constants_GPa": {"C11": 139, "C12": 19.4, "C13": 25.3, "C22": 59.0, "C23": 22.7, "C33": 73.6, "C44": 11.4, "C55": 17.8, "C66": 14.0}, "density_g_per_cm3": 5.28, "hydrostatic_bulk_modulus_GPa": 40.4, "bulk_modulus_bounds_GPa": [40.4, 45.2], "shear_modulus_bounds_GPa": [17.5, 22.3], "universal_anisotropy_index": 1.5, "bulk_over_shear_modulus": 2.15, "young_moduli_along_x_y_z_GPa": [128, 51.0, 62.5], "linear_compressibilities_along_x_y_z_per_TPa": [3.93, 12.4, 8.4], "longitudinal_sound_speed_km_per_s": 3.62, "transverse_sound_speed_km_per_s": 1.94, "mean_sound_speed_km_per_s": 2.17, "debye_temperature_K": 224, "minimum_lattice_thermal_conductivity_W_per_m_K": 0.5}, "measured": ["Measured on YbIn2S4 (hexagonal): density 5.46 g/cm³ (single crystal, X-ray density)."], "structure": {"cell": {"a": 6.573, "b": 10.042, "c": 10.129}, "sites": [["Yb", "4a", 0, 0, 0.25], ["In", "8l", 0.0043, 0.2844, 0], ["S", "8k", 0.25, 0.25, 0.1848], ["S", "8l", 0.2092, 0.9322, 0]], "relaxed_in": "r²SCAN", "starting_structure": "a calculated one from the Materials Project"}, "ground_state": {"method": "r²SCAN", "program": "dft", "energy_above_hull_meV_per_atom": 66, "magnetic_order": "none"}, "notes_on_the_results": {"notes": ["The remaining notes are on the crystal's structure and ground state.", "Spin–orbit coupling takes the ground state's density of states at the Fermi level from 0.00 to 5.62 per eV per atom."]}, "run_times": {"this_property": ["r²SCAN relaxation in a fixed cell for the elastic constants, 6 runs (14 atoms, 847 k-points): from 3.6 min (5 steps) to 5.9 min (7 steps) on 16 vCPUs (AMD EPYC), summing to 28 min."]}}